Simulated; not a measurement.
{"formula": "ZnSiN2", "space_group": "I-42d", "property": "Raman spectrum", "method": {"name": "harmonic modes at Γ, from force constants, Born charges and Raman tensors by perturbation theory in r²SCAN, with Placzek's formula for a powder's areas at 532 nm and 300 K, off resonance", "program": "The DFT code, with our own scripts for the modes, their symmetries and their areas", "known_error": "In our tests on 40 insulators, half of 110 measured Raman lines were met within 1.4%, and nine in ten within 7%; the line of largest area was the one that is measured strongest in 8 of 10 crystals (whose spectra we took from memory), and no efficiency was set against a measured one."}, "notes": ["Strongest means of largest area. Widths aren't calculated, and a narrow line may stand taller.", "Only a few kinds of bond are examined in naming a mode's motion, so it may also stretch others.", "The remaining notes are on the crystal's structure and ground state.", "The gap in r²SCAN is typically 20 to 30% too narrow, by our tests."], "caution": "Some of these results are doubtful; see the notes after them.", "structure": {"cell": {"a": 4.441, "c": 8.299}, "sites": [["Zn", "4a", 0, 0, 0], ["Si", "4b", 0, 0, 0.5], ["N", "8d", 0.3062, 0.25, 0.125]], "relaxed_in": "r²SCAN", "starting_structure": "a calculated one from the Alexandria database"}, "values": {"lines_allowed_by_symmetry": 13, "strongest_line_cm-1": 659, "strongest_line_percent_of_area": 31, "strongest_line_efficiency_1e-9_per_cm_per_sr": 5.8, "total_efficiency_1e-9_per_cm_per_sr": 18, "lines": [{"frequency_cm-1": 185, "symmetry": "E", "area_percent_of_strongest": 14, "kinetic_energy_and_motion": "Zn 93%"}, {"frequency_cm-1": 187, "symmetry": "B1", "area_percent_of_strongest": 14, "kinetic_energy_and_motion": "Zn 97%"}, {"frequency_cm-1": 228, "symmetry": "B2", "area_percent_of_strongest": 13, "kinetic_energy_and_motion": "Zn 45%, Si 35%, N 20%"}, {"frequency_cm-1": 292, "symmetry": "E", "area_percent_of_strongest": 72, "kinetic_energy_and_motion": "Zn 45%, Si 33%, N 22%"}, {"frequency_cm-1": 485, "symmetry": "E", "area_percent_of_strongest": 3, "kinetic_energy_and_motion": "N 61%, Si 33%"}, {"frequency_cm-1": 508, "symmetry": "E", "area_percent_of_strongest": 5, "kinetic_energy_and_motion": "N 57%, Si 41%"}, {"frequency_cm-1": 567, "symmetry": "B2", "area_percent_of_strongest": 22, "kinetic_energy_and_motion": "N 78%, Si 20%"}, {"frequency_cm-1": 590, "symmetry": "B1", "area_percent_of_strongest": 13, "kinetic_energy_and_motion": "Si 68%, N 29%"}, {"frequency_cm-1": 659, "symmetry": "A1", "area_percent_of_strongest": 100, "kinetic_energy_and_motion": "N 100%"}, {"frequency_cm-1": 718, "symmetry": "E", "area_percent_of_strongest": 11, "kinetic_energy_and_motion": "N 52%, Si 48%; stretches Si–N"}, {"frequency_cm-1": 736, "symmetry": "B1", "area_percent_of_strongest": 52, "kinetic_energy_and_motion": "N 70%, Si 30%; stretches Si–N"}, {"frequency_cm-1": 875, "symmetry": "E", "area_percent_of_strongest": 1, "kinetic_energy_and_motion": "N 80%, Si 20%; stretches Si–N"}, {"frequency_cm-1": 894, "symmetry": "B2", "area_percent_of_strongest": "<1", "kinetic_energy_and_motion": "N 78%, Si 22%; stretches Si–N"}], "optical_modes_by_where_symmetry_allows_them": {"Raman": "A1 + 3B1", "Raman and infrared": "3B2 + 6E", "neither Raman nor infrared": "2A2"}, "mean_electronic_permittivity": 4.85}, "ground_state": {"method": "r²SCAN", "program": "dft", "energy_above_hull_meV_per_atom": 7, "magnetic_order": "none"}, "notes_on_the_results": {"notes": ["The line at 292 cm⁻¹ is 72% as strong as the strongest, so the calculation's error could make them change places.", "In the vibration at 659 cm⁻¹, with the largest move of an atom taken as 0.1 Å, the first-order changes of length include +0.05 Å for Si–N (1.75 Å long) and −0.07 Å for Zn–N (2.04 Å long).", "Polar modes are given at their transverse frequencies, with only the Raman area that is scattered within about 15 cm⁻¹ of those. Their longitudinal and oblique waves scatter at other frequencies, up to 1020 cm⁻¹, and are left out of the lines, the total and the shares.", "A separate calculation of its harmonic spectrum, by frozen waves, found no imaginary mode at its own wavevectors.", "The remaining notes are on the crystal's structure and ground state.", "The crystal lies 7 meV per atom above another structure of this formula, one from the Materials Project in space group Pna2_1."]}, "run_times": {"this_property": ["r²SCAN DFPT Γ-point phonons, permittivity and Born charges with their ground state (8 atoms, 5×5×5 k-mesh, further k-points of its own for the field's response): 27 s on 4 vCPUs (AMD EPYC).", "r²SCAN DFPT Raman tensors and χ⁽²⁾ with their ground state (8 atoms, 4×4×4 k-mesh, 6×6×6 k-mesh for the density and further k-points of its own for the field's response): 13 s on 16 vCPUs (AMD EPYC).", "Together these used 5.3 vCPU-minutes."]}}